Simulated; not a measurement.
{"formula": "RhCu14Zn", "space_group": "Amm2", "property": "plasma frequency and Fermi velocity", "method": {"name": "r²SCAN", "program": "The DFT code and BoltzTraP2 26.3.1", "known_error": "In our tests on 28 metals, its plasma frequencies missed the measured ones by 13% in the median and were mostly too high, most of all in the magnets Fe and FeSn, at 1.7 and 2.6 times the measured."}, "notes": ["BoltzTraP2 interpolated the bands from 9996 irreducible k-points. The sums over the Fermi surface are at 300 K, without spin–orbit coupling. The plasma frequency is Drude's, unscreened. All electrons are taken to have one mean free path λ, which isn't calculated. Correlations that make electrons heavier are left out."], "values": {"plasma_frequency_eV": 5.09, "rms_fermi_velocity_1e5_m_per_s": 5.78, "resistivity_times_mean_free_path_1e-16_ohm_m2": 11.9, "lowest_plasma_frequency_eV": 4.36, "highest_plasma_frequency_eV": 5.95, "resistivity_times_mean_free_path_along_best_axis_1e-16_ohm_m2": 9.02, "resistivity_times_mean_free_path_along_worst_axis_1e-16_ohm_m2": 15.6}, "structure": {"cell": {"a": 8.337, "b": 5.072, "c": 8.888}, "sites": [["Rh", "2a", 0, 0, 0], ["Cu", "2b", 0.5, 0, 0.1719], ["Cu", "2b", 0.5, 0, 0.6705], ["Cu", "4c", 0.2497, 0, 0.335], ["Cu", "4c", 0.2538, 0, 0.8345], ["Cu", "4d", 0, 0.2492, 0.7498], ["Cu", "4e", 0.5, 0.2485, 0.4202], ["Cu", "8f", 0.255, 0.2498, 0.5864], ["Zn", "2a", 0, 0, 0.501]], "relaxed_in": "r²SCAN", "starting_structure": "a calculated one from the Alexandria database"}, "ground_state": {"method": "r²SCAN", "program": "dft", "energy_above_hull_meV_per_atom": 28, "magnetic_order": "none"}, "notes_on_the_results": {"notes": ["The plasma frequency is 5.95 eV along a, 4.85 along b and 4.36 along c, with a root mean square of 5.09. On their own k-mesh, these sums have 0.35 states per eV and atom at the Fermi level.", "The resistivity times λ is 9.02 × 10⁻¹⁶ Ω m² along a, 12.8 along b and 15.6 along c, with a harmonic mean of 11.9."]}, "run_times": {"this_property": ["r²SCAN single point with band energies, 37 runs (16 atoms, 256 k-points): from 40 s (bands at 78 k-points) to 3.9 min (bands at 526 k-points) on 16 vCPUs, summing to 64 min.", "BoltzTraP2, band interpolation and Boltzmann transport, 4 runs (16 atoms, 6 bands): from 6 s (78 irreducible k-points) to 13 s (1,328 irreducible k-points) on 4 vCPUs (AMD EPYC), summing to 35 s.", "BoltzTraP2, band interpolation and Boltzmann transport, 2 runs (16 atoms, 6 bands): 33 s (3,376 irreducible k-points) and 7.0 min (9,996 irreducible k-points) on 32 vCPUs (AMD EPYC).", "Together these used 21 vCPU-hours."]}}